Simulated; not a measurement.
{"formula": "CdGaSbS", "space_group": "R3m", "property": "infrared spectrum", "method": {"name": "r²SCAN+rVV10, from the harmonic vibrations at Γ and the Born charges, with the response to a field in r²SCAN", "program": "dft", "known_error": "In our tests of r²SCAN on 200 measured infrared and Raman lines of 41 crystals, half of the frequencies were within 1.6% and nine in ten within 7%, soft ones worst, but no intensity was compared with a measurement."}, "notes": ["By symmetry, the optical modes are 3A1 + 3E, seen in both Raman and infrared spectra.", "Only a few kinds of bond are examined in naming a mode's motion, so it may also stretch others.", "The lines are at their harmonic, transverse frequencies. Stability away from Γ wasn't calculated. Intensities are areas, averaged over directions and for a mole of the formula as it's written. A relative one has the largest as 100. Brackets give the direction of the field that is absorbed. Only the main shares of the kinetic energy are given.", "The values leave out spin–orbit coupling.", "The remaining notes are on the crystal's structure and ground state.", "Without spin–orbit coupling, a narrow gap in r²SCAN+rVV10 of a compound of Sb, Te, Hg or Tl can be too wide as well as too narrow.", "With spin–orbit coupling a gap in r²SCAN+rVV10 is usually too narrow, so it needn't be nearer the real one than the gap without."], "values": {"infrared_active_lines": 6, "strongest_line_cm-1": 307, "its_intensity_km_per_mol": 401, "total_intensity_km_per_mol": 1041, "highest_polar_longitudinal_frequency_cm-1": 344, "lines": [{"frequency_cm-1": 44, "symmetry": "E (⊥ c)", "relative_intensity": 0, "raman_active": true, "kinetic_energy": "Cd 50%, Sb 27%, Ga 15%"}, {"frequency_cm-1": 150, "symmetry": "A1 (∥ c)", "relative_intensity": 16, "raman_active": true, "kinetic_energy": "Cd 63%, Ga 22%"}, {"frequency_cm-1": 189, "symmetry": "A1 (∥ c)", "relative_intensity": 2, "raman_active": true, "kinetic_energy": "Sb 57%, Ga 31%"}, {"frequency_cm-1": 216, "symmetry": "E (⊥ c)", "relative_intensity": 77, "raman_active": true, "kinetic_energy": "S 81%, Cd 16%"}, {"frequency_cm-1": 235, "symmetry": "E (⊥ c)", "relative_intensity": 64, "raman_active": true, "kinetic_energy": "Ga 63%, Sb 34%"}, {"frequency_cm-1": 307, "symmetry": "A1 (∥ c)", "relative_intensity": 100, "raman_active": true, "kinetic_energy": "S 73%, Ga 26%", "motion": "stretches Ga–S"}]}, "structure": {"cell": {"a": 4.239, "c": 20.65}, "sites": [["Cd", "3a", 0, 0, 0], ["Ga", "3a", 0, 0, 0.489], ["Sb", "3a", 0, 0, 0.8655], ["S", "3a", 0, 0, 0.3762]], "relaxed_in": "r²SCAN+rVV10", "starting_structure": "a calculated one, made by putting other elements into a structure from the Materials Project or the Crystallography Open Database and relaxing it with the learned potential PET-OMat"}, "ground_state": {"method": "r²SCAN+rVV10", "program": "dft", "energy_above_hull_meV_per_atom": 14, "magnetic_order": "none"}, "notes_on_the_results": {"notes": ["The Born charges, as means over directions and each element's atoms, are 2.18 for Cd, 2.07 for Ga, −1.59 for Sb and −2.67 for S. A line's dipole needn't follow from the mean Born charges, since their principal values run from −1.81 to −1.15 for Sb and from −3.39 to −2.30 for S."]}, "run_times": {"this_property": ["r²SCAN+rVV10 finite-difference Γ-point phonons with their ground state (4 atoms, 392 k-points): 28 s on 16 vCPUs (AMD EPYC).", "r²SCAN DFPT permittivity and Born charges with their ground state (4 atoms, 392 k-points, further k-points of its own for the field's response): 37 s on 16 vCPUs (AMD EPYC).", "Together these used 17 vCPU-minutes."]}}